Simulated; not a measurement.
{"formula": "Ca6Mg2Ir", "space_group": "Fm-3m", "property": "electric field gradients and quadrupole couplings", "method": {"name": "r²SCAN", "program": "dft", "known_error": "In our tests on 74 crystals, 83 quadrupole couplings of various elements lay typically 10% from the measured ones, and within 25% four times in five, though small ones can be far off."}, "notes": ["The gradients are for atoms at rest. Vzz is the tensor's principal value of largest size. A coupling is the size of eQVzz/h, for the isotope's tabulated quadrupole moment Q (Stone, IAEA, INDC(NDS)-0833, 2021).", "Spin–orbit coupling is left out, which can move the gradients at and beside Ir. In our tests it moved some heavy elements' by next to nothing, and Bi's in Bi₂Se₃ by over half."], "values": {"sites": {"Ca": {"Vzz_1e21_V_per_m2": -2.33, "asymmetry": 0.0, "Vzz_axis": "along ⟨100⟩ (towards a neighbouring Ir)", "isotope": "43Ca", "quadrupole_coupling_size_MHz": 2.3, "highest_NQR_line_MHz": 0.493}, "Mg": {"Vzz_1e21_V_per_m2": 0.0}, "Ir": {"Vzz_1e21_V_per_m2": 0.0}}}, "structure": {"cell": {"a": 10.82}, "sites": [["Ca", "24e", 0.2497, 0, 0], ["Mg", "8c", 0.25, 0.25, 0.25], ["Ir", "4a", 0, 0, 0]], "relaxed_in": "r²SCAN", "starting_structure": "a calculated one from the Alexandria database"}, "ground_state": {"method": "r²SCAN", "program": "dft", "energy_above_hull_meV_per_atom": 79, "magnetic_order": "none"}, "notes_on_the_results": {"notes": ["Among the atoms of Ca, Vzz lies along 3 different directions."]}, "run_times": {"this_property": ["r²SCAN single point with electric field gradients (9 atoms, 11×11×11 k-mesh): 8 s on 16 vCPUs (AMD EPYC).", "r²SCAN single point with electric field gradients (9 atoms, 9×9×9 k-mesh): 13 s on 4 vCPUs (AMD EPYC).", "Together these used 3.0 vCPU-minutes."]}}